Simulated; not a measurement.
{"formula": "HfTiO4", "space_group": "P2/c", "property": "point defect", "of": {"defect": "Ti on Hf's site"}, "method": {"name": "HSE06 supercell at one k-point, with the atoms held where r²SCAN left them after a search in PBEsol, and corrected for its size", "program": "VASP 6.6.1, with our DFT code for the band gap and the permittivities, and pydefect 0.10.1 for the correction", "known_error": "This sort of defect wasn't checked systematically, but donors' levels deeper than 0.1 eV were 0.3 eV from measured ones on average, and anion vacancies' 0.5 eV."}, "notes": ["Charges from +4 to −2 were calculated, in a supercell of 96 atoms whose images lie 10.3 Å apart. There, at one mean-value k-point, away from Γ, VASP relaxed 22 defect structures with PBEsol, and then, with r²SCAN, the best at each charge that the defect held. A relaxation stops, often at its first step in the second functional, once it is predicted to gain under 4 meV more in the first or 8 meV in the second, and that gain is counted. One that runs out of steps may have up to 50 meV left. The size correction (after Kumagai and Oba) uses a static permittivity of 19 to 44 by axis.", "VASP then ran HSE06 on six of the defect's structures and on the perfect cell, with the atoms held. Those are the states that were stable in r²SCAN or might become so, with any other spin that lay lowest in PBEsol but that neither of the two could hold, and the hybrid hasn't tested any other charge. The valence-band top is the perfect cell's highest level, moved by r²SCAN's step from its k-point to the true top, and the gap of 4.8 eV is HSE06's by our DFT code. These values leave out spin–orbit coupling, which hardly changes the ground state's gap.", "Where Ti has a partly filled d or f shell, its levels are less sure, since its structures and spins come from semilocal functionals, and a hybrid too can misplace such a shell.", "An electron that might trap itself beside it wasn't sought. Only the nearest neighbours are listed, so longer bonds may be left out.", "In such a compound of Ti, HSE06's gap may be too wide as well as too narrow, and the levels' depths err with it.", "The remaining notes are on the crystal's structure and ground state.", "In a wide-gap oxide of Ti, V, Nb, Ta, Mo or W, the gap in r²SCAN is typically 0 to 15% below the measured edge of absorption, by our tests."], "caution": "Some of these results are doubtful; see the notes after them.", "values": {"host_band_gap_eV": 4.83, "stable_charges": null, "transition_levels": [{"charges": "+3/0", "above_valence_band_eV": null, "below_conduction_band_eV": null}, {"charges": "0/-1", "above_valence_band_eV": 3.29, "below_conduction_band_eV": 1.54}]}, "structure": {"cell": {"a": 4.884, "b": 5.163, "c": 5.021, "beta": 97}, "sites": [["Hf", "2e", 0, 0.2369, 0.25], ["Ti", "2f", 0.5, 0.6971, 0.25], ["O", "4g", 0.2377, 0.0764, 0.5902], ["O", "4g", 0.2544, 0.4355, 0.9944]], "relaxed_in": "r²SCAN", "starting_structure": "a calculated one from the Alexandria database"}, "ground_state": {"method": "r²SCAN", "program": "our DFT code", "energy_above_hull_meV_per_atom": 17, "magnetic_order": "none"}, "notes_on_the_results": {"notes": ["The study in r²SCAN has these doubts. The closed shell at a charge of +2 came out unstable beside a stable open one, from whose structure it wasn't started. So a lower form or spin of it may have been missed, and its energy and levels aren't settled. The hybrid ran only on its structures, so a level beside a charge of +2 isn't settled here either.", "As the Fermi level rises through the gap, the defect's charge seems to go from +3 to 0, then −1. (+3/0) isn't settled, and came out 0.83 eV above the valence-band top and 3.99 eV below the conduction-band bottom. It takes more than one electron at once (negative U), and there the charge +2 lies 0.41 eV higher and +1 lies 0.19 eV higher. (0/−1) lies 3.29 eV above the valence-band top and 1.54 eV below the conduction-band bottom.", "Counting from the valence-band top, the study from r²SCAN's energies, in the same gap, has (+3/0) at 0.73 eV; (0/−1) at 3.61 eV. Not all of that study's levels are settled.", "At a charge of 0, it has 6 O at 1.95 to 2.08 Å, where Hf had 8 O at 2.11 to 2.35 Å (of which 2 O are now 2.69 to 2.75 Å away). At a charge of −1, with one unpaired electron and 95% of the atoms' spin on one Ti, it has 6 O at 2.04 to 2.17 Å, where Hf had 8 O at 2.11 to 2.35 Å (of which 2 O are now 2.61 Å away). At a charge of +3, with one unpaired electron and 81% of the atoms' spin on two O, it has 6 O at 1.88 to 2.16 Å, where Hf had 8 O at 2.11 to 2.35 Å (of which 2 O are now 2.52 to 2.87 Å away), and lies 0.5 Å off the site, and one O atom has moved 1.3 Å off its site, and two O have formed a bond of 1.35 Å.", "In HSE06 some of the charge is in a band at a charge of −2, so that state is left out.", "At a charge of +3, HSE06 leaves a force of 1.8 eV/Å, net of any in the perfect cell, on an atom, so that state might gain up to some tenths of an eV by relaxing.", "These further numbers aren't settled. A state at a charge of −2 isn't counted, since some of the charge is in a band. If it is counted, then by HSE06's own states, at +3, +2, +1, 0, −1 and −2, (−1/−2) lies 0.09 eV below the conduction-band bottom. The energy of so spread an electron depends on the cell. At its one k-point, the perfect crystal's lowest empty level lies 0.00 eV above the conduction-band bottom, and the electron gains up to 0.13 eV by exchange with itself."]}, "run_times": {"this_property": ["Our DFT code, r²SCAN single point (12 atoms, 90 k-points): 10 s on 4 vCPUs (AMD EPYC).", "Our DFT code, HSE06 single point with band energies (12 atoms, 40 k-points, bands at 5 k-points): 46 s on 16 vCPUs (AMD EPYC).", "Our DFT code, r²SCAN single point with band energies (12 atoms, 160 k-points, bands at 4 k-points): 12 s on 4 vCPUs (AMD EPYC).", "Our DFT code, r²SCAN DFPT Γ-point phonons, permittivity and Born charges with their ground state (12 atoms, 90 k-points, further k-points of its own for the field's response): 23 s on 16 vCPUs (AMD EPYC).", "pydefect, finite-size charge corrections, 36 runs: 2 to 11 s each on 4 vCPUs, summing to 1.9 min.", "Its runs, timed or not, include those on the perfect crystal, and the semilocal search for the defect's structures."]}}